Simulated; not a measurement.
{"formula": "Cu2ZnGeS4", "space_group": "I-4", "property": "core-level binding energy in X-ray photoemission", "of": {"line": "Ge 3d5/2"}, "method": {"name": "HSE06 without the valence electrons' spin–orbit coupling, with a core electron taken out of one atom in a supercell of 64 atoms, and the valence electrons relaxed (ΔSCF)", "program": "dft", "known_error": "In our tests without moments, this calculation in HSE06 put 15 measured lines of elements past Ti too low by 0.4 to 2.8 eV, so only differences between one element's crystals should be set against measurements."}, "notes": ["The hole leaves the supercell charged. The DFT code adds 0.24 eV for its periodic images, with the electrons' permittivity of 8.2 that it gives in r²SCAN.", "Counted from the valence band's top, an energy tells as much of that top as of the atom's charge, and a spectrum that is counted from the Fermi level would lie higher.", "The energies are the calculation's own, with no measured line to set their scale. In the supercell, the DFT code's search for a lower state of the electrons was off. Satellites, vibrations and surfaces are left out.", "The remaining notes are on the crystal's structure and ground state.", "r²SCAN puts Cu's and Ag's filled d levels too high, so such a compound's gap is typically 0.6 to 1.1 eV too narrow, and can close."], "values": {"binding_energy_from_the_valence_band_top_eV": 30.06, "counted_from": "the valence band's top"}, "structure": {"cell": {"a": 5.308, "c": 10.526}, "sites": [["Cu", "2a", 0, 0, 0], ["Cu", "2c", 0, 0.5, 0.25], ["Zn", "2b", 0, 0, 0.5], ["Ge", "2d", 0, 0.5, 0.75], ["S", "8g", 0.2423, 0.2501, 0.8729]], "relaxed_in": "r²SCAN", "starting_structure": "a calculated one from the Materials Cloud three-dimensional crystals database, as copied in the data set Massive Atomic Diversity"}, "ground_state": {"method": "r²SCAN", "program": "dft", "energy_above_hull_meV_per_atom": 0, "magnetic_order": "none"}, "notes_on_the_results": {"notes": ["The same calculation in plain r²SCAN gives 31.31 eV. Part of that difference is the core's own, and alike in all of the element's crystals."]}, "run_times": {"this_property": ["HSE06 single point (8 atoms, 72 k-points): 10 s on 16 vCPUs (AMD EPYC).", "r²SCAN DFPT permittivity and Born charges with their ground state (8 atoms, 245 k-points, 245-point k-mesh for the density and further k-points of its own for the field's response): 25 s on 16 vCPUs (AMD EPYC).", "pydefect, image-charge correction: 1 s on 4 vCPUs (Intel Xeon).", "HSE06 ΔSCF core-level binding energy from a ground state and a spin-polarised core-hole run (64 atoms, 9 k-points): 21 min on 32 vCPUs (AMD EPYC).", "r²SCAN single point (8 atoms, 72 k-points): 4 s on 4 vCPUs (AMD EPYC).", "r²SCAN ΔSCF core-level binding energy from a ground state and a spin-polarised core-hole run (64 atoms, 9 k-points): 58 s on 16 vCPUs (AMD EPYC).", "Together these used 12 vCPU-hours."]}}